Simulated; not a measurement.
{"series": "Guests at the coincidence interface of Cu(111) with Ti(0001)", "what_changes": "the guest", "about": "These values are gathered from the members' own records, and the series may have further members that aren't given here. A pair of members is compared in the methods that have both. The methods disagree on it if two put it in opposite orders, each by more than any stated margin, and it's otherwise too close to tell if one is within that margin. Signs are counted likewise. A percentage is null where the mean size is within the margin. Agreement between methods doesn't show that they're right.", "quantities": [{"quantity": "segregation energy, in eV: the guest's lowest form at the interface less its lowest in the bulk, so negative where it's bound", "methods_and_checks": [{"for": ["H", "C", "N", "O", "F", "Mg", "Al", "Si", "P", "S", "Cl", "Ti", "Ni", "Zn", "Zr", "Ru", "Pd", "Ag", "In", "Sn", "Ta", "W", "Bi"], "about": "r²SCAN relaxations, from a learned potential's search, with the other methods as single points on those structures, scaled to their own lattices. They're at 0 K, with one guest in a small periodic cell. In our tests on 6 cases at interfaces, twice the area moved the lowest segregation energy by 0.04 eV on average (8% of the mean size, and at most 0.11 eV), and the change in the work of separation by 0.07 eV on average (8% of the mean size, and at most 0.18 eV). Harder searches on other potentials found a form over 0.05 eV lower, in the bulk or at the interface, in none of 20 random cases, and on the faces in 4 of 20. None of those tests had a compound wire or SiO2. Too few measurements could be compared to pass or fail our segregation energies at interfaces. Against the only one, a loosely measured enthalpy at Al's interface with Al₂O₃, r²SCAN bound the guest too weakly, by 57% of the measured size."}, {"for": ["Mn", "Co"], "about": "r²SCAN relaxations, from a learned potential's search, with the other methods as single points on those structures, scaled to their own lattices. They're at 0 K, with one guest in a small periodic cell. In our tests on 6 cases at interfaces, twice the area moved the lowest segregation energy by 0.04 eV on average (8% of the mean size, and at most 0.11 eV), and the change in the work of separation by 0.07 eV on average (8% of the mean size, and at most 0.18 eV). Harder searches on other potentials found a form over 0.05 eV lower, in the bulk or at the interface, in none of 20 random cases, and on the faces in 4 of 20. None of those tests had a compound wire or SiO2. Too few measurements could be compared to pass or fail our segregation energies at interfaces. Against the only one, a loosely measured enthalpy at Al's interface with Al₂O₃, r²SCAN bound the guest too weakly, by 57% of the measured size."}], "members": [{"member": "H", "note": "In its lowest form at the interface the guest has slipped into or just under the first layer of the Ti, and deeper places there may be lower still.", "r²SCAN": -0.9, "PBEsol": -0.8, "RPBE": -0.87}, {"member": "C", "note": "A form at the interface that relaxed about 2.1 eV lower isn't counted, since in it the guest had moved into a grain.", "r²SCAN": -2.27, "PBEsol": -2.17, "RPBE": -2.13}, {"member": "N", "note": "A form at the interface that relaxed about 2.0 eV lower isn't counted, since in it the guest had moved into a grain.", "r²SCAN": -3.96, "PBEsol": -3.87, "RPBE": -3.96}, {"member": "O", "r²SCAN": -4.62, "PBEsol": -4.73, "RPBE": -4.52}, {"member": "F", "r²SCAN": -2.42, "PBEsol": -2.59, "RPBE": -2.26}, {"member": "Mg", "r²SCAN": 0.0, "PBEsol": -0.03, "RPBE": -0.05}, {"member": "Al", "r²SCAN": -0.02, "PBEsol": 0.01, "RPBE": -0.02}, {"member": "Si", "r²SCAN": -0.41, "PBEsol": -0.36, "RPBE": -0.36}, {"member": "P", "r²SCAN": -0.74, "PBEsol": -0.68, "RPBE": -0.66}, {"member": "S", "note": "In PBEsol, at the interface, there's no value. Another form or spin state lies over 0.05 eV below r²SCAN's lowest there, in that method.", "r²SCAN": -1.26, "RPBE": -1.26}, {"member": "Cl", "note": "A form at the interface that relaxed about 0.7 eV lower isn't counted, since in it the guest had moved into a grain.", "r²SCAN": -1.34, "PBEsol": -1.33, "RPBE": -1.28}, {"member": "Ti", "r²SCAN": -0.11, "PBEsol": -0.08, "RPBE": -0.09}, {"member": "Mn", "r²SCAN": 0.01, "PBEsol": -0.1, "RPBE": -0.04}, {"member": "Co", "r²SCAN": -0.28, "PBEsol": -0.55, "RPBE": -0.47}, {"member": "Ni", "r²SCAN": -0.31, "PBEsol": -0.29, "RPBE": -0.27}, {"member": "Zn", "r²SCAN": -0.01, "PBEsol": -0.02, "RPBE": -0.02}, {"member": "Zr", "r²SCAN": -0.12, "PBEsol": -0.14, "RPBE": -0.14}, {"member": "Ru", "r²SCAN": -1.17, "PBEsol": -1.11, "RPBE": -1.07}, {"member": "Pd", "r²SCAN": -0.37, "PBEsol": -0.39, "RPBE": -0.35}, {"member": "Ag", "r²SCAN": -0.07, "PBEsol": -0.11, "RPBE": -0.1}, {"member": "In", "r²SCAN": -0.11, "PBEsol": -0.14, "RPBE": -0.14}, {"member": "Sn", "r²SCAN": -0.25, "PBEsol": -0.27, "RPBE": -0.26}, {"member": "Ta", "r²SCAN": -0.41, "PBEsol": -0.39, "RPBE": -0.38}, {"member": "W", "r²SCAN": -0.85, "PBEsol": -0.79, "RPBE": -0.76}, {"member": "Bi", "r²SCAN": -0.42, "PBEsol": -0.46, "RPBE": -0.42}], "agreement": {"margin": 0.05, "RPBE against r²SCAN": {"on_each_member's_sign": {"agree": 21, "disagree": 0, "too_close_to_tell": 4}, "on_each_pair's_order": {"agree": 269, "disagree": 3, "too_close_to_tell": 28}, "mean_difference": 0.0212, "mean_absolute_difference_as_percent_of_the_mean_size": 5.8, "mean_absolute_difference_in_changes_between_members_as_percent_of_their_mean_size": 6.6}, "PBEsol against r²SCAN": {"on_each_member's_sign": {"agree": 20, "disagree": 0, "too_close_to_tell": 4}, "on_each_pair's_order": {"agree": 244, "disagree": 4, "too_close_to_tell": 28}, "mean_difference": -0.01, "mean_absolute_difference_as_percent_of_the_mean_size": 7.1, "mean_absolute_difference_in_changes_between_members_as_percent_of_their_mean_size": 7.9}}}, {"quantity": "change in the ideal work of separation, in eV for each guest, when the interface is parted into two free faces, with the guest on the face of the wire", "methods_and_checks": [{"for": ["H", "C", "N", "O", "F", "Mg", "Al", "Si", "P", "S", "Cl", "Ti", "Ni", "Zn", "Zr", "Ru", "Pd", "Ag", "In", "Sn", "Ta", "W", "Bi"], "about": "r²SCAN relaxations, from a learned potential's search, with the other methods as single points on those structures, scaled to their own lattices. They're at 0 K, with one guest in a small periodic cell. In our tests on 6 cases at interfaces, twice the area moved the lowest segregation energy by 0.04 eV on average (8% of the mean size, and at most 0.11 eV), and the change in the work of separation by 0.07 eV on average (8% of the mean size, and at most 0.18 eV). Harder searches on other potentials found a form over 0.05 eV lower, in the bulk or at the interface, in none of 20 random cases, and on the faces in 4 of 20. None of those tests had a compound wire or SiO2. This sort missed its lab check, of the sign of a guest's effect on adhesion. With the guest in the lowest form that counted on either face, r²SCAN (in some cases r²SCAN+rVV10) had the right sign in 12 of 13 cases where it lowers a measured adhesion, and in 6 of 11 where it raises one (3 of 11 before we found values on oxides' faces unsound, and stopped counting them). With the guest kept on the wire's face those were 9 of 13 and 9 of 11. Most of the measurements are loose, and a bare face can be far more reactive than a real one."}, {"for": ["Mn", "Co"], "about": "r²SCAN relaxations, from a learned potential's search, with the other methods as single points on those structures, scaled to their own lattices. They're at 0 K, with one guest in a small periodic cell. In our tests on 6 cases at interfaces, twice the area moved the lowest segregation energy by 0.04 eV on average (8% of the mean size, and at most 0.11 eV), and the change in the work of separation by 0.07 eV on average (8% of the mean size, and at most 0.18 eV). Harder searches on other potentials found a form over 0.05 eV lower, in the bulk or at the interface, in none of 20 random cases, and on the faces in 4 of 20. None of those tests had a compound wire or SiO2. This sort missed its lab check, of the sign of a guest's effect on adhesion. With the guest in the lowest form that counted on either face, r²SCAN (in some cases r²SCAN+rVV10) had the right sign in 12 of 13 cases where it lowers a measured adhesion, and in 6 of 11 where it raises one (3 of 11 before we found values on oxides' faces unsound, and stopped counting them). With the guest kept on the wire's face those were 9 of 13 and 9 of 11. Most of the measurements are loose, and a bare face can be far more reactive than a real one."}], "members": [{"member": "H", "note": "In its lowest form at the interface the guest has slipped into or just under the first layer of the Ti, and deeper places there may be lower still. In r²SCAN, PBEsol and RPBE, on the faces, the cell without the guest is magnetic, and the guest can change its moments. The clean Cu parts more easily within itself, so this isn't where the joint would break, and its own atoms may also gain by staying on the other face.", "r²SCAN": 0.14, "PBEsol": 0.13}, {"member": "C", "note": "A form at the interface that relaxed about 2.1 eV lower isn't counted, since in it the guest had moved into a grain. In r²SCAN, PBEsol and RPBE, on the faces, the cell without the guest is magnetic, and the guest can change its moments. The clean Cu parts more easily within itself, so this isn't where the joint would break, and its own atoms may also gain by staying on the other face.", "r²SCAN": 1.99, "PBEsol": 1.89, "RPBE": 1.94}, {"member": "N", "note": "A form at the interface that relaxed about 2.0 eV lower isn't counted, since in it the guest had moved into a grain. In r²SCAN, PBEsol and RPBE, on the faces, the cell without the guest is magnetic, and the guest can change its moments. The clean Cu parts more easily within itself, so this isn't where the joint would break, and its own atoms may also gain by staying on the other face.", "r²SCAN": 3.3, "PBEsol": 3.18, "RPBE": 3.28}, {"member": "O", "note": "In r²SCAN, PBEsol and RPBE, on the faces, the cell without the guest is magnetic, and the guest can change its moments. The clean Cu parts more easily within itself, so this isn't where the joint would break, and its own atoms may also gain by staying on the other face.", "r²SCAN": 2.76, "PBEsol": 2.74, "RPBE": 2.71}, {"member": "F", "note": "In r²SCAN, PBEsol and RPBE, on the faces, the cell without the guest is magnetic, and the guest can change its moments. The clean Cu parts more easily within itself, so this isn't where the joint would break, and its own atoms may also gain by staying on the other face.", "r²SCAN": 0.0, "PBEsol": 0.12, "RPBE": 0.05}, {"member": "Mg", "note": "In r²SCAN, PBEsol and RPBE, on the faces, the cell without the guest is magnetic, and the guest can change its moments. The clean Cu parts more easily within itself, so this isn't where the joint would break, and its own atoms may also gain by staying on the other face.", "r²SCAN": -0.6, "PBEsol": -0.61, "RPBE": -0.31}, {"member": "Al", "note": "In r²SCAN, PBEsol and RPBE, on the faces, the cell without the guest is magnetic, and the guest can change its moments. The clean Cu parts more easily within itself, so this isn't where the joint would break, and its own atoms may also gain by staying on the other face.", "r²SCAN": -0.16, "PBEsol": -0.2, "RPBE": -0.01}, {"member": "Si", "note": "In r²SCAN, PBEsol and RPBE, on the faces, the cell without the guest is magnetic, and the guest can change its moments. The clean Cu parts more easily within itself, so this isn't where the joint would break, and its own atoms may also gain by staying on the other face.", "r²SCAN": -0.04, "PBEsol": -0.03, "RPBE": 0.07}, {"member": "P", "note": "In r²SCAN, PBEsol and RPBE, on the faces, the cell without the guest is magnetic, and the guest can change its moments. The clean Cu parts more easily within itself, so this isn't where the joint would break, and its own atoms may also gain by staying on the other face.", "r²SCAN": -0.28, "PBEsol": -0.22, "RPBE": -0.14}, {"member": "S", "note": "In PBEsol, at the interface, there's no value. Another form or spin state lies over 0.05 eV below r²SCAN's lowest there, in that method. In r²SCAN, PBEsol and RPBE, on the faces, the cell without the guest is magnetic, and the guest can change its moments. The clean Cu parts more easily within itself, so this isn't where the joint would break, and its own atoms may also gain by staying on the other face.", "r²SCAN": -0.93, "RPBE": -0.71}, {"member": "Cl", "note": "A form at the interface that relaxed about 0.7 eV lower isn't counted, since in it the guest had moved into a grain. In r²SCAN, PBEsol and RPBE, on the faces, the cell without the guest is magnetic, and the guest can change its moments. The clean Cu parts more easily within itself, so this isn't where the joint would break, and its own atoms may also gain by staying on the other face.", "r²SCAN": -2.47, "PBEsol": -2.24, "RPBE": -2.14}, {"member": "Ti", "note": "In r²SCAN, PBEsol and RPBE, on the faces, the cell without the guest is magnetic, and the guest can change its moments. The clean Cu parts more easily within itself, so this isn't where the joint would break, and its own atoms may also gain by staying on the other face.", "r²SCAN": 0.07, "PBEsol": 0.05, "RPBE": 0.06}, {"member": "Mn", "r²SCAN": -0.14, "PBEsol": 0.16, "RPBE": 0.1}, {"member": "Co", "r²SCAN": 0.3, "PBEsol": 0.63, "RPBE": 0.51}, {"member": "Ni", "note": "In r²SCAN, PBEsol and RPBE, on the faces, the cell without the guest is magnetic, and the guest can change its moments. The clean Cu parts more easily within itself, so this isn't where the joint would break, and its own atoms may also gain by staying on the other face.", "r²SCAN": 0.34, "PBEsol": 0.32, "RPBE": 0.3}, {"member": "Zn", "note": "In r²SCAN, PBEsol and RPBE, on the faces, the cell without the guest is magnetic, and the guest can change its moments. The clean Cu parts more easily within itself, so this isn't where the joint would break, and its own atoms may also gain by staying on the other face.", "r²SCAN": -0.24, "PBEsol": -0.24, "RPBE": -0.19}, {"member": "Zr", "note": "In r²SCAN, PBEsol and RPBE, on the faces, the cell without the guest is magnetic, and the guest can change its moments. The clean Cu parts more easily within itself, so this isn't where the joint would break, and its own atoms may also gain by staying on the other face.", "r²SCAN": -0.25, "PBEsol": -0.17, "RPBE": 0.15}, {"member": "Ru", "note": "In r²SCAN, PBEsol and RPBE, on the faces, the cell without the guest is magnetic, and the guest can change its moments. The clean Cu parts more easily within itself, so this isn't where the joint would break, and its own atoms may also gain by staying on the other face.", "r²SCAN": 1.33, "PBEsol": 1.28, "RPBE": 1.22}, {"member": "Pd", "note": "In r²SCAN, PBEsol and RPBE, on the faces, the cell without the guest is magnetic, and the guest can change its moments. The clean Cu parts more easily within itself, so this isn't where the joint would break, and its own atoms may also gain by staying on the other face.", "r²SCAN": 0.19, "PBEsol": 0.25}, {"member": "Ag", "note": "In r²SCAN, PBEsol and RPBE, on the faces, the cell without the guest is magnetic, and the guest can change its moments. The clean Cu parts more easily within itself, so this isn't where the joint would break, and its own atoms may also gain by staying on the other face.", "r²SCAN": -0.51, "PBEsol": -0.43, "RPBE": -0.4}, {"member": "In", "note": "In r²SCAN, PBEsol and RPBE, on the faces, the cell without the guest is magnetic, and the guest can change its moments. The clean Cu parts more easily within itself, so this isn't where the joint would break, and its own atoms may also gain by staying on the other face.", "r²SCAN": -1.13, "PBEsol": -1.06, "RPBE": -0.88}, {"member": "Sn", "note": "In r²SCAN, PBEsol and RPBE, on the faces, the cell without the guest is magnetic, and the guest can change its moments. The clean Cu parts more easily within itself, so this isn't where the joint would break, and its own atoms may also gain by staying on the other face.", "r²SCAN": -1.25, "PBEsol": -1.16, "RPBE": -0.93}, {"member": "Ta", "note": "In r²SCAN, PBEsol and RPBE, on the faces, the cell without the guest is magnetic, and the guest can change its moments. The clean Cu parts more easily within itself, so this isn't where the joint would break, and its own atoms may also gain by staying on the other face.", "r²SCAN": 0.39, "PBEsol": 0.37, "RPBE": 0.37}, {"member": "W", "note": "In r²SCAN, PBEsol and RPBE, on the faces, the cell without the guest is magnetic, and the guest can change its moments. The clean Cu parts more easily within itself, so this isn't where the joint would break, and its own atoms may also gain by staying on the other face.", "r²SCAN": 0.89, "PBEsol": 0.84, "RPBE": 0.8}, {"member": "Bi", "note": "In r²SCAN, PBEsol and RPBE, on the faces, the cell without the guest is magnetic, and the guest can change its moments. The clean Cu parts more easily within itself, so this isn't where the joint would break, and its own atoms may also gain by staying on the other face.", "r²SCAN": -2.36, "PBEsol": -2.14, "RPBE": -1.81}]}, {"quantity": "change in the ideal work of separation, in eV for each guest, when the interface is parted into two free faces, with the guest on the face of the other material", "methods_and_checks": [{"for": ["H", "C", "N", "O", "F", "Mg", "Al", "Si", "P", "S", "Cl", "Ti", "Ni", "Zn", "Zr", "Ru", "Pd", "Ag", "In", "Sn", "Ta", "W", "Bi"], "about": "r²SCAN relaxations, from a learned potential's search, with the other methods as single points on those structures, scaled to their own lattices. They're at 0 K, with one guest in a small periodic cell. In our tests on 6 cases at interfaces, twice the area moved the lowest segregation energy by 0.04 eV on average (8% of the mean size, and at most 0.11 eV), and the change in the work of separation by 0.07 eV on average (8% of the mean size, and at most 0.18 eV). Harder searches on other potentials found a form over 0.05 eV lower, in the bulk or at the interface, in none of 20 random cases, and on the faces in 4 of 20. None of those tests had a compound wire or SiO2. This sort missed its lab check, of the sign of a guest's effect on adhesion. With the guest in the lowest form that counted on either face, r²SCAN (in some cases r²SCAN+rVV10) had the right sign in 12 of 13 cases where it lowers a measured adhesion, and in 6 of 11 where it raises one (3 of 11 before we found values on oxides' faces unsound, and stopped counting them). With the guest kept on the wire's face those were 9 of 13 and 9 of 11. Most of the measurements are loose, and a bare face can be far more reactive than a real one."}, {"for": ["Mn", "Co"], "about": "r²SCAN relaxations, from a learned potential's search, with the other methods as single points on those structures, scaled to their own lattices. They're at 0 K, with one guest in a small periodic cell. In our tests on 6 cases at interfaces, twice the area moved the lowest segregation energy by 0.04 eV on average (8% of the mean size, and at most 0.11 eV), and the change in the work of separation by 0.07 eV on average (8% of the mean size, and at most 0.18 eV). Harder searches on other potentials found a form over 0.05 eV lower, in the bulk or at the interface, in none of 20 random cases, and on the faces in 4 of 20. None of those tests had a compound wire or SiO2. This sort missed its lab check, of the sign of a guest's effect on adhesion. With the guest in the lowest form that counted on either face, r²SCAN (in some cases r²SCAN+rVV10) had the right sign in 12 of 13 cases where it lowers a measured adhesion, and in 6 of 11 where it raises one (3 of 11 before we found values on oxides' faces unsound, and stopped counting them). With the guest kept on the wire's face those were 9 of 13 and 9 of 11. Most of the measurements are loose, and a bare face can be far more reactive than a real one."}], "members": [{"member": "H", "note": "In its lowest form at the interface the guest has slipped into or just under the first layer of the Ti, and deeper places there may be lower still. In r²SCAN, PBEsol and RPBE, on the faces, the cell without the guest is magnetic, and the guest can change its moments. The clean Cu parts more easily within itself, so this isn't where the joint would break, and its own atoms may also gain by staying on the other face.", "r²SCAN": -0.71, "PBEsol": -0.67, "RPBE": -0.66}, {"member": "C", "note": "A form at the interface that relaxed about 2.1 eV lower isn't counted, since in it the guest had moved into a grain. In r²SCAN, PBEsol and RPBE, on the faces, the cell without the guest is magnetic, and the guest can change its moments. The clean Cu parts more easily within itself, so this isn't where the joint would break, and its own atoms may also gain by staying on the other face.", "r²SCAN": -0.76, "PBEsol": -0.95, "RPBE": -0.82}, {"member": "N", "note": "A form at the interface that relaxed about 2.0 eV lower isn't counted, since in it the guest had moved into a grain. In r²SCAN, PBEsol and RPBE, on the faces, the cell without the guest is magnetic, and the guest can change its moments. The clean Cu parts more easily within itself, so this isn't where the joint would break, and its own atoms may also gain by staying on the other face.", "r²SCAN": -0.94, "PBEsol": -1.08, "RPBE": -0.93}, {"member": "O", "note": "In r²SCAN, PBEsol and RPBE, on the faces, the cell without the guest is magnetic, and the guest can change its moments. The clean Cu parts more easily within itself, so this isn't where the joint would break, and its own atoms may also gain by staying on the other face.", "r²SCAN": -1.44, "PBEsol": -1.57, "RPBE": -1.45}, {"member": "F", "note": "In r²SCAN, PBEsol and RPBE, on the faces, the cell without the guest is magnetic, and the guest can change its moments. The clean Cu parts more easily within itself, so this isn't where the joint would break, and its own atoms may also gain by staying on the other face.", "r²SCAN": -2.52, "PBEsol": -2.57, "RPBE": -2.46}, {"member": "Mg", "note": "In r²SCAN, PBEsol and RPBE, on the faces, the cell without the guest is magnetic, and the guest can change its moments. The clean Cu parts more easily within itself, so this isn't where the joint would break, and its own atoms may also gain by staying on the other face.", "r²SCAN": -0.34, "PBEsol": -0.41, "RPBE": -0.06}, {"member": "Al", "note": "In r²SCAN, PBEsol and RPBE, on the faces, the cell without the guest is magnetic, and the guest can change its moments. The clean Cu parts more easily within itself, so this isn't where the joint would break, and its own atoms may also gain by staying on the other face.", "r²SCAN": 0.77, "PBEsol": 0.75, "RPBE": 0.84}, {"member": "Si", "note": "In r²SCAN, PBEsol and RPBE, on the faces, the cell without the guest is magnetic, and the guest can change its moments. The clean Cu parts more easily within itself, so this isn't where the joint would break, and its own atoms may also gain by staying on the other face.", "r²SCAN": 0.45, "PBEsol": 0.44, "RPBE": 0.31}, {"member": "P", "note": "In r²SCAN, PBEsol and RPBE, on the faces, the cell without the guest is magnetic, and the guest can change its moments. The clean Cu parts more easily within itself, so this isn't where the joint would break, and its own atoms may also gain by staying on the other face.", "r²SCAN": -1.49, "PBEsol": -1.32, "RPBE": -1.56}, {"member": "S", "note": "In PBEsol, at the interface, there's no value. Another form or spin state lies over 0.05 eV below r²SCAN's lowest there, in that method. In r²SCAN, PBEsol and RPBE, on the faces, the cell without the guest is magnetic, and the guest can change its moments. The clean Cu parts more easily within itself, so this isn't where the joint would break, and its own atoms may also gain by staying on the other face.", "r²SCAN": -3.04, "RPBE": -2.86}, {"member": "Cl", "note": "A form at the interface that relaxed about 0.7 eV lower isn't counted, since in it the guest had moved into a grain. In r²SCAN, PBEsol and RPBE, on the faces, the cell without the guest is magnetic, and the guest can change its moments. The clean Cu parts more easily within itself, so this isn't where the joint would break, and its own atoms may also gain by staying on the other face.", "r²SCAN": -4.08, "PBEsol": -3.93, "RPBE": -3.82}, {"member": "Ti", "note": "In r²SCAN, PBEsol and RPBE, on the faces, the cell without the guest is magnetic, and the guest can change its moments. The clean Cu parts more easily within itself, so this isn't where the joint would break, and its own atoms may also gain by staying on the other face.", "r²SCAN": 0.77, "PBEsol": 0.78, "RPBE": 0.84}, {"member": "Mn", "r²SCAN": 0.28, "PBEsol": 0.67, "RPBE": 0.47}, {"member": "Co", "r²SCAN": 0.04, "PBEsol": -0.41, "RPBE": -0.29}, {"member": "Ni", "note": "In r²SCAN, PBEsol and RPBE, on the faces, the cell without the guest is magnetic, and the guest can change its moments. The clean Cu parts more easily within itself, so this isn't where the joint would break, and its own atoms may also gain by staying on the other face.", "r²SCAN": 0.48, "PBEsol": 0.12, "RPBE": 0.0}, {"member": "Zn", "note": "In r²SCAN, PBEsol and RPBE, on the faces, the cell without the guest is magnetic, and the guest can change its moments. The clean Cu parts more easily within itself, so this isn't where the joint would break, and its own atoms may also gain by staying on the other face.", "r²SCAN": 0.18, "PBEsol": 0.1, "RPBE": -0.02}, {"member": "Zr", "note": "In r²SCAN, PBEsol and RPBE, on the faces, the cell without the guest is magnetic, and the guest can change its moments. The clean Cu parts more easily within itself, so this isn't where the joint would break, and its own atoms may also gain by staying on the other face.", "r²SCAN": 0.46, "PBEsol": 0.49, "RPBE": 0.72}, {"member": "Ru", "note": "In r²SCAN, PBEsol and RPBE, on the faces, the cell without the guest is magnetic, and the guest can change its moments. The clean Cu parts more easily within itself, so this isn't where the joint would break, and its own atoms may also gain by staying on the other face.", "r²SCAN": 0.14, "PBEsol": -0.07}, {"member": "Pd", "note": "In r²SCAN, PBEsol and RPBE, on the faces, the cell without the guest is magnetic, and the guest can change its moments. The clean Cu parts more easily within itself, so this isn't where the joint would break, and its own atoms may also gain by staying on the other face.", "r²SCAN": -0.04, "PBEsol": -0.31, "RPBE": -0.43}, {"member": "Ag", "note": "In r²SCAN, PBEsol and RPBE, on the faces, the cell without the guest is magnetic, and the guest can change its moments. The clean Cu parts more easily within itself, so this isn't where the joint would break, and its own atoms may also gain by staying on the other face.", "r²SCAN": -0.48, "PBEsol": -0.59, "RPBE": -0.75}, {"member": "In", "note": "In r²SCAN, PBEsol and RPBE, on the faces, the cell without the guest is magnetic, and the guest can change its moments. The clean Cu parts more easily within itself, so this isn't where the joint would break, and its own atoms may also gain by staying on the other face.", "r²SCAN": -0.87, "PBEsol": -0.82, "RPBE": -0.83}, {"member": "Sn", "note": "In r²SCAN, PBEsol and RPBE, on the faces, the cell without the guest is magnetic, and the guest can change its moments. The clean Cu parts more easily within itself, so this isn't where the joint would break, and its own atoms may also gain by staying on the other face.", "r²SCAN": -1.23, "PBEsol": -1.03, "RPBE": -1.02}, {"member": "Ta", "note": "In r²SCAN, PBEsol and RPBE, on the faces, the cell without the guest is magnetic, and the guest can change its moments. The clean Cu parts more easily within itself, so this isn't where the joint would break, and its own atoms may also gain by staying on the other face.", "r²SCAN": 1.51, "PBEsol": 1.5, "RPBE": 1.43}, {"member": "W", "note": "In r²SCAN, PBEsol and RPBE, on the faces, the cell without the guest is magnetic, and the guest can change its moments. The clean Cu parts more easily within itself, so this isn't where the joint would break, and its own atoms may also gain by staying on the other face.", "r²SCAN": 1.38, "PBEsol": 1.27, "RPBE": 1.09}, {"member": "Bi", "note": "In r²SCAN, PBEsol and RPBE, on the faces, the cell without the guest is magnetic, and the guest can change its moments. The clean Cu parts more easily within itself, so this isn't where the joint would break, and its own atoms may also gain by staying on the other face.", "r²SCAN": -3.1, "PBEsol": -2.7, "RPBE": -2.49}]}]}